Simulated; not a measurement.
{"formula": "Ba2PtIrO6", "space_group": "C2/m", "property": "orbital make-up of the electronic states", "method": {"name": "r²SCAN, with Löwdin's projections of the states", "program": "our DFT code", "known_error": "In our tests on 61 crystals, our DFT code and VASP agreed within 0.05 eV on a centre and 1 point on a share nine times in ten, but another choice of orbitals often changes a share by 10 to 60% of itself, and typically moves a centre by 0.1 eV, or by 0.3 for an early metal's d and 0.7 for a metal's p."}, "notes": ["Our DFT code projects the states on free atoms' orbitals, made orthogonal by Löwdin's method, and our own script averages over energy, so counts and shares are approximate.", "A shell's centre is the mean energy of the middle 80% of its filled states, over all its element's atoms, and its marks are the means around their 10% and 90% points. Its count includes its share of the bonds, so a formally empty shell has one too.", "What a shell has below the lowest energy that is counted, as in the 2s bands of N, O and F, is left out, so its count can be short.", "Energies are from the valence-band top, and states are counted down to −12 eV, or −17 for Ba 5p. A shell may have gaps between its marks, so its centre is a mean and needn't be a level. Weight in a distant band can pull a mark far out, and the centre too.", "The shares of the highest filled and the lowest empty state are means over any states that are degenerate with them. Those within 0.3 eV can differ, since a flatter band nearby can outweigh that state.", "The rest of the states lies in shells that aren't named, such as most elements' outer s, or in no orbital, as between the atoms. Most metals' empty p shells aren't projected on, so their neighbours' counts and shares take in part of that weight.", "The empty d shell of Ba is projected on for the shares, and not for the counts.", "The d shell of Ba is wide enough to take in part of the neighbours' states, so its weight in the filled states can be too high.", "The remaining notes are on the crystal's structure and ground state.", "The ground state's two gaps alone don't show whether spin–orbit coupling has inverted the bands.", "With spin–orbit coupling a gap in r²SCAN is usually too narrow, unless the bands are inverted, so it needn't be nearer the real one than the gap without.", "The magnetic orders were compared without spin–orbit coupling, which is strong on Ir, and can change which is lowest.", "r²SCAN can choose the wrong magnetic order, or give one to a crystal that really has none."], "caution": "The crystal's structure or ground state is in some doubt; see the notes after the results.", "values": {"filled_shells": {"Ba 5p": {"electrons_per_atom": 5.9, "centre_eV": -11.79, "lower_mark_eV": -12.3, "upper_mark_eV": -10.3}, "Pt 5d": {"electrons_per_atom": 8.2, "centre_eV": -2.93, "lower_mark_eV": -6.4, "upper_mark_eV": -0.7}, "Ir 5d": {"electrons_per_atom": 6.2, "centre_eV": -5.01, "lower_mark_eV": -7.5, "upper_mark_eV": -0.9}, "O 2p": {"electrons_per_atom": 5.0, "centre_eV": -3.7, "lower_mark_eV": -6.9, "upper_mark_eV": -1.2}}, "shares_within_0.3_eV_of_the_valence_band_top_percent": {"O 2p": 48, "Pt 5d": 33, "Ir 5d": 14, "Ba 5d": 3, "the rest": 2}, "shares_within_0.3_eV_of_the_conduction_band_bottom_percent": {"Ir 5d": 43, "O 2p": 43, "Pt 5d": 7, "Ba 5d": 4, "the rest": 4}, "shares_of_the_highest_filled_state_percent": {"O 2p": 49, "Pt 5d": 32, "Ir 5d": 15, "Ba 5d": 2, "the rest": 3}, "shares_of_the_lowest_empty_state_percent": {"Ir 5d": 41, "O 2p": 40, "Pt 5d": 9, "Ba 5d": 6, "the rest": 5}}, "structure": {"cell": {"a": 11.151, "b": 5.462, "c": 5.115, "beta": 108.01}, "sites": [["Ba", "4i", 0.2276, 0, 0.7158], ["Pt", "2a", 0, 0, 0], ["Ir", "2d", 0, 0.5, 0.5], ["O", "4i", 0.3319, 0, 0.254], ["O", "8j", 0.0631, 0.2489, 0.296]], "relaxed_in": "r²SCAN", "starting_structure": "a calculated one from the Alexandria database"}, "ground_state": {"method": "r²SCAN", "program": "our DFT code", "energy_above_hull_meV_per_atom": 51, "magnetic_order": "antiferromagnetic"}, "notes_on_the_results": {"notes": ["The highest energy at which Ba 5p holds most of the states is −11.35 eV, and the next band begins 3.10 eV above that.", "These states are calculated without spin–orbit coupling, which would split Ba 5p, Ir 5d and Pt 5d, and could mix or swap the make-up of the band edges.", "The remaining notes are on the crystal's structure and ground state.", "The crystal's relaxation began in space group I4/m with 10 atoms in the primitive cell, and didn't keep that symmetry.", "Without a U, the gap in r²SCAN of a compound with moments on an open d shell can be several times too narrow."]}, "run_times": {"this_property": ["Our DFT code, r²SCAN single point with density of states, 2 runs (20 atoms, 108 k-points, 864-point k-mesh for the density of states, spin-polarised): 2.7 to 4.1 min each on 16 vCPUs (Intel Xeon).", "Of these, the runs added for the analysis of the shells (methods run: r²SCAN) used 66 vCPU-minutes.", "A calculation may also rest on runs that weren't added for it."]}}